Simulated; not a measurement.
{"formula": "RbZnBe3F9", "space_group": "P-6c2", "property": "point defect", "of": {"defect": "F vacancy", "site": ["F", "12l", 0.0817, 0.4213, 0.1192]}, "method": {"name": "r²SCAN supercell at one k-point, searched from several starting structures in PBEsol, corrected for its size, and set against HSE06's band edges", "program": "VASP 6.6.1, with our DFT code for the band edges and the permittivity, and pydefect 0.10.1 for the correction", "known_error": "Seven anion vacancies' levels were 0.6 eV from measured ones on average; formation energies were 0.5 eV off for Schottky and Frenkel pairs, nearly all in halides, and a like calculation of neutral oxygen vacancies was 0.8 eV off."}, "notes": ["The remaining notes are on the crystal's structure and ground state.", "The gap of a halide in r²SCAN is typically 25 to 35% too narrow, by our tests."], "caution": "Some of these results are doubtful; see the notes after them.", "structure": {"cell": {"a": 6.675, "c": 9.674}, "sites": [["Rb", "2a", 0, 0, 0], ["Zn", "2c", "1/3", "2/3", 0], ["Be", "6k", 0.4561, 0.0559, 0.25], ["F", "6k", 0.4249, 0.2766, 0.25], ["F", "12l", 0.0817, 0.4213, 0.1192]], "relaxed_in": "r²SCAN", "starting_structure": "a calculated one from the Materials Project"}, "values": {"host_band_gap_eV": 8.8, "stable_charges": [1, 0, -1], "transition_levels": [{"charges": "+1/0", "above_valence_band_eV": 6.32, "below_conduction_band_eV": 2.49}, {"charges": "0/-1", "above_valence_band_eV": 6.48, "below_conduction_band_eV": 2.32}], "formation_energy_with_fermi_level_at_valence_band_top_eV": {"+1": -3.68, "0": 2.64, "-1": 9.12}, "formation_energy_with_fermi_level_in_mid_gap_eV": 0.72, "growth_for_these_energies": {"favours_the_defect": "most", "chemical_potentials_from_elements_at_0_K_eV": {"F": -3.97}, "in_equilibrium_with": ["elemental Zn", "solid BeF₂ from the Materials Project", "solid RbBe₂F₅ from the Materials Project"]}, "opposite_growth": {"chemical_potentials_from_elements_at_0_K_eV": {"F": -1.09}, "in_equilibrium_with": ["F₂ gas at 1000 K and 1 bar"], "adds_to_formation_energy_eV": 2.88}, "unpaired_electrons": {"+1": 0, "0": 1, "-1": 0}, "capture_of_a_carrier": {"charge_before": 0, "captures": "hole", "zero_phonon_line_eV": 6.32, "relaxation_energy_eV": 2.96, "mean_phonon_energy_meV": 58, "huang_rhys_factor": 51.4, "classical_barrier_to_nonradiative_capture_eV": 0.95, "emission_peak_if_radiative_eV": 3.36, "emission_width_at_300_K_eV": 1.08}}, "ground_state": {"method": "r²SCAN", "program": "our DFT code", "energy_above_hull_meV_per_atom": 0, "magnetic_order": "none"}, "notes_on_the_results": {"notes": ["Charges from +1 to −1 were calculated, in a supercell of 84 atoms whose images lie 9.7 Å apart. There, at one mean-value k-point, away from Γ, VASP relaxed six defect structures with PBEsol, and then, with r²SCAN, the best at each charge that the defect held. A relaxation stops, often at its first step in the second functional, once it is predicted to gain under 4 meV more in the first or 8 meV in the second, and that gain is counted. One that runs out of steps may have up to 50 meV left. The size correction (after Kumagai and Oba) uses a static permittivity of 4.3 to 5.1 by axis. Of two sites it is on the one that is lowest at a charge of +1, by 0.26 eV in PBEsol. Its other charges were started only there, and on another site its levels may differ.", "Aligned by the mean electrostatic potential, HSE06's valence-band top lies 1.43 eV below r²SCAN's, and its conduction-band bottom 0.39 eV above r²SCAN's, whose gap is 6.98 eV with the supercell's settings. Unless it is said below, a deep level stays put while those edges move, so its depth changes by that edge's shift.", "At a charge of +1, its nearest Be (at first 1.53 Å away) moves about 0.5 Å outwards. At a charge of 0, with one unpaired electron and 64% of the atoms' spin on one Zn and one Be, its nearest Be (at first 1.53 Å away) moves about 0.05 Å inwards. At a charge of −1, its nearest Be (at first 1.53 Å away) moves about 0.1 Å inwards.", "At a charge of 0 the defect can capture a hole from the valence-band top, which frees 6.32 eV. The atoms then move, by 7.2 amu^½ Å in mass-weighted distance, and give 2.96 eV to phonons, so the emission peaks at 3.36 eV. Of that relaxation, 0.60 eV is the correction for the cell's size, mostly for the ions' polarisation beyond it. The motion and its forces are only those within the cell. By the forces that set off that motion, the phonons' mean energy is 58 meV, and so the Huang–Rhys factor is 51. That makes the band 0.97 eV wide at half its height in the cold, and 1.08 eV at 300 K. The two states' parabolas cross 0.95 eV up, which is the classical barrier to capture without light. Any error in HSE06's gap passes into these energies. Stiff modes rule the phonons' mean energy, so the Huang–Rhys factor is a lower bound. The hole is taken from its band's edge, though by this method it first traps itself in this crystal, by 1.62 eV, which would lower the zero-phonon line by as much. In our tests in GaN, this method's emission peaks were 0.15 to 0.9 eV too low.", "F₂ is taken as no richer than at 1000 K and 1 bar, and all else is at 0 K. With the Fermi level less than 3.68 eV above the valence-band top its energy is below zero, so it would form until it had pushed the Fermi level back.", "The charge 0 is stable by only 0.08 eV, which is within this method's error, so it may not be stable at all. HSE06 often makes so wide a gap too narrow, by a few tenths of an eV or, in the widest, by over 2 eV, so levels may lie further from one edge or both than is given, and one just inside the true gap may be missed. The edges' error also passes into the formation energies of charged states, and of those with a shallow or localised carrier."]}, "run_times": {"this_property": ["Our DFT code, r²SCAN single point (28 atoms, 48 k-points): 18 s on 4 vCPUs (Intel Xeon).", "Our DFT code, HSE06 single point with band energies (28 atoms, 18 k-points, bands at 1 k-point): 59 s on 16 vCPUs (Intel Xeon).", "Our DFT code, r²SCAN single point with band energies (28 atoms, 75 k-points, bands at 4 k-points): 26 s on 4 vCPUs (Intel Xeon).", "Our DFT code, r²SCAN DFPT Γ-point phonons, permittivity and Born charges with their ground state (28 atoms, 48 k-points, further k-points of its own for the field's response): 1.8 min on 16 vCPUs (Intel Xeon).", "pydefect, finite-size charge corrections, 7 runs: 2 to 3 s each on 4 vCPUs, summing to 16 s.", "Its runs, timed or not, include those on the perfect crystal, and any on an element, but not those behind its hull of competing phases."]}}